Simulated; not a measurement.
{"formula": "La3Rh7B2", "space_group": "I4/mmm", "property": "Bader charges", "method": {"name": "r²SCAN, with Bader's analysis of the density", "program": "our DFT code", "known_error": "In our tests on over 100 crystals, our DFT code's and VASP's mean charges of an element differed by 0.01 e in the median, and by about 0.3 e at most, in perchlorates, where our DFT code's match a calculation with all the electrons."}, "notes": ["Sites are numbered by element in the order of the structure's list, and are given only where an element's atoms differ by 0.05 e or more.", "A Bader charge is not an oxidation state: in a salt it's usually smaller, and in an alloy it also counts how the atoms share the space.", "Our own script averages the atoms' charges, and gives any maximum of the density on a bond between two like atoms of a non-metal or metalloid to those atoms.", "Electrons between the atoms, as in an electride, count as an atom's unless the density has a maximum there."], "caution": "The crystal's structure or ground state is in some doubt; see the notes after the results.", "values": {"mean_charges_e": {"La": 1.37, "Rh": -0.58, "B": -0.03}, "charges_of_unlike_sites_e": {"La1": 1.52, "La2": 1.3, "Rh1": -0.5, "Rh2": -0.84, "Rh3": -0.47}, "mean_basin_volumes_Å3": {"La": 19.8, "Rh": 18.6, "B": 6.8}}, "structure": {"cell": {"a": 4.272, "c": 22.27}, "sites": [["La", "2a", 0, 0, 0], ["La", "4e", 0, 0, 0.1958], ["Rh", "2b", 0, 0, 0.5], ["Rh", "4e", 0, 0, 0.3141], ["Rh", "8g", 0, 0.5, 0.0983], ["B", "4e", 0, 0, 0.4063]], "relaxed_in": "r²SCAN", "starting_structure": "a calculated one from the Alexandria database"}, "ground_state": {"method": "r²SCAN", "program": "our DFT code", "energy_above_hull_meV_per_atom": 72, "magnetic_order": "ferromagnetic", "kind_of_order_is_decided_in_this_method": false}, "notes_on_the_results": {"notes": ["The remaining notes are on the crystal's structure and ground state.", "The magnetic order is undecided, since the lowest states are too close to rank with confidence. DFT often gives a metal weak moments that the real one lacks, so this one's may not be real."]}, "run_times": {"this_property": ["Our DFT code, r²SCAN single point with Bader charges (12 atoms, 512 k-points, spin-polarised): 62 s on 16 vCPUs (Intel Xeon)."]}}